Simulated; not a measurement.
{"formula": "TlPuH2Br8", "space_group": "P-1", "property": "band gap", "method": {"name": "HSE06, without phonons or spin–orbit coupling", "program": "dft", "known_error": "We have no test on such magnets, and in our tests on four magnetic dioxides of actinides HSE06 missed the measured gap by 0.3 eV on average."}, "notes": ["Whether the gap is direct is judged in the zone of the magnetic cell, which is twice as large as the crystal's primitive cell and folds its bands.", "Spin–orbit coupling, which is left out, splits a partly filled f shell, and may change this gap markedly.", "The remaining notes are on the crystal's structure and ground state.", "A partly filled 5f shell has several states in r²SCAN, and a calculation can end in one that is up to 0.1 eV per atom above the lowest, with another gap and another ranking of the magnetic orders.", "r²SCAN puts the filled 5f levels of plutonium too high and the empty ones too low, so the real gap may be much wider than r²SCAN's, as it was by 1.5 to 2 eV in our tests of three dioxides.", "r²SCAN+rVV10 can choose the wrong magnetic order, or give one to a crystal that really has none."], "caution": "The crystal's structure or ground state is in some doubt; see the notes after the results.", "structure": {"cell": {"a": 6.658, "b": 7.174, "c": 9.049, "alpha": 106.52, "beta": 86.48, "gamma": 115.08}, "sites": [["Tl", "1a", 0, 0, 0], ["Pu", "1b", 0, 0, 0.5], ["H", "2i", 0.4517, 0.552, 0.7806], ["Br", "2i", 0.0953, 0.7729, 0.2369], ["Br", "2i", 0.0309, 0.7421, 0.653], ["Br", "2i", 0.4326, 0.2597, 0.5726], ["Br", "2i", 0.4533, 0.7149, 0.92]], "relaxed_in": "r²SCAN+rVV10", "starting_structure": "a calculated one from the Alexandria database"}, "values": {"band_gap_eV": 1.05, "gap_type": "indirect", "least_direct_gap_eV": 1.08, "band_gap_with_spin_orbit_eV": null}, "ground_state": {"method": "r²SCAN+rVV10", "program": "dft", "energy_above_hull_meV_per_atom": 70, "band_gap_eV": 0.56, "band_gap_with_spin_orbit_eV": 0.6, "magnetic_order": "antiferromagnetic"}, "notes_on_the_results": {"notes": ["HSE06 with spin–orbit coupling isn't set up here for magnets. The change that the coupling makes in r²SCAN+rVV10 would leave a gap of 1.10 eV, but what it does to this partly filled shell there needn't hold in HSE06.", "The remaining notes are on the crystal's structure and ground state.", "The ground state's moments on plutonium are the spins alone, without the orbital moments that spin–orbit coupling brings. The real moments on plutonium, and their order, may be quite different, or they may vanish."]}, "run_times": {"this_property": ["HSE06 single point with band energies (24 atoms, 12 k-points, bands at 9 k-points, spin-polarised): 39 min on 32 vCPUs (Intel Xeon).", "PBEsol+U single point, 2 runs (24 atoms, 4 k-points, spin-polarised): 51 to 57 s each on 4 vCPUs (Intel Xeon).", "PBEsol+U search for the lowest filling of the orbitals (24 atoms, 4 k-points, spin-polarised, light settings): 2.9 min on 4 vCPUs (Intel Xeon).", "HSE06 single point (24 atoms, 12 k-points, spin-polarised): 30 min on 32 vCPUs (Intel Xeon).", "Together these used 37 vCPU-hours."]}}